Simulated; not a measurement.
{"formula": "K2Al2Sb2O7", "space_group": "P-3m1", "property": "lattice thermal conductivity", "of": {"temperature_K": 300}, "method": {"name": "the phonons' Boltzmann equation with three-phonon, four-phonon and isotope scattering, and wave-like tunnelling between branches, on forces from r²SCAN", "program": "The DFT code, and phono3py 4.13, with our own scripts for the force constants, the four-phonon rates and the isotopes' scattering", "known_error": "In our test of r²SCAN near 300 K on 7 crystals with such strongly damped phonons, it was typically a factor of 1.4 from the measured value, and mostly too low. Our first tests had four-phonon rates from the quartic constants alone. With this record's method, on r²SCAN's or r²SCAN+rVV10's forces from the DFT code, 68 crystals' conductivities near 300 K lay a median of 12% above their measured values, and missed them by a factor of 1.3 on average. Most of those have no molecular ion."}, "notes": ["The conductivity is a mean over directions, for the perfect lattice as it is at 0 K, whether or not that survives to this temperature.", "The force constants were fitted to the forces in 88 randomly displaced supercells, with Born charges found by perturbation theory with r²SCAN.", "The strongest bonds set the cubic forces' share, which says little of a loosely held atom.", "The carriers' medians are weighted by the heat that each mode carries, and that of the free path needn't be the product of the other two. These medians follow whichever modes still carry the heat, so more scattering can raise them.", "The carriers' speed along a direction is only its part that way, and the figures that name no direction are of the mean.", "Branches are counted from the lowest at each wavevector.", "The phonons' mesh has 567 wavevectors, and a listed mode's share of the heat is that of all its equivalent wavevectors together. The modes nearest Γ also stand for the longer waves that the mesh misses, so their shares, and those of the lowest frequencies, depend on the mesh. The four-phonon rates are sampled at random, so the lifetime and share of a mode that is scattered mostly that way can be far off.", "Tunnelling between branches is in the conductivity, and is left out of the shares of the heat and of the medians.", "An element's sites are numbered in the order in which the structure lists them.", "Wavevectors q are in the reciprocal axes of the conventional cell.", "The values leave out spin–orbit coupling.", "The remaining notes are on the crystal's structure and ground state.", "The gap in r²SCAN is typically 20 to 30% too narrow, by our tests."], "caution": "Some of these results are doubtful; see the notes after them.", "values": {"conductivity_W_per_m_K": 2.5, "conductivity_by_axis_W_per_m_K": {"a": 3.0, "b": 3.0, "c": 1.3}, "isotopically_pure_conductivity_W_per_m_K": 2.5, "conductivity_in_100_nm_grains_W_per_m_K": 2.2, "conductivity_by_axis_within_one_100_nm_grain_W_per_m_K": {"a": 2.7, "b": 2.7, "c": 1.1}, "frequency_below_which_heat_is_carried_in_100_nm_grains_cm-1": {"50%": 64, "90%": 245}, "percent_of_heat_by_the_lowest_three_branches_in_100_nm_grains": 48, "lattice_thermal_diffusivity_mm2_per_s": 1.3, "isochoric_heat_capacity_MJ_per_m3_K": 1.83, "heat_carriers": {"median_free_path_nm": 6.9, "median_speed_km_per_s": 3.1, "median_lifetime_ps": 2.3, "percent_of_heat_capacity_that_carries_half_the_heat": 3.2}, "heat_carriers_along_the_best_direction": {"median_speed_km_per_s": 2.8, "median_lifetime_ps": 2.0, "percent_of_heat_capacity_that_carries_half_the_heat": 1.5}, "heat_carriers_along_the_worst_direction": {"median_speed_km_per_s": 1.9, "median_lifetime_ps": 4.4, "percent_of_heat_capacity_that_carries_half_the_heat": 0.57}, "frequency_below_which_heat_is_carried_cm-1": {"50%": 63, "90%": 177}, "percent_of_heat_by_frequency_cm-1": {"0 to 50": 32, "50 to 100": 46, "100 to 150": 10, "150 to 200": 3, "200 to 250": 1, "250 to 300": 1, "300 to 350": 1, "350 to 400": 2, "400 to 450": 1, "over 450": 4}, "percent_of_heat_by_branch": {"1": 11, "2": 21, "3": 18, "4": 16, "5": 7, "6": 3, "7 to 39": 24}, "modes_that_carry_the_most_heat": [{"branch": 3, "at": "q = (1/9, 0, 0)", "equivalent_wavevectors": 6, "frequency_cm-1": 48, "speed_km_per_s": 5.9, "lifetime_ps": 7.0, "percent_of_heat": 4.5}, {"branch": 4, "at": "q = (0, 1/9, 1/7)", "equivalent_wavevectors": 6, "frequency_cm-1": 50, "speed_km_per_s": 5.6, "lifetime_ps": 7.8, "percent_of_heat": 3.6}, {"branch": 4, "at": "q = (1/9, 0, 1/7)", "equivalent_wavevectors": 6, "frequency_cm-1": 48, "speed_km_per_s": 5.5, "lifetime_ps": 7.9, "percent_of_heat": 3.5}, {"branch": 2, "at": "q = (1/9, 1/9, 1/7)", "equivalent_wavevectors": 12, "frequency_cm-1": 46, "speed_km_per_s": 3.1, "lifetime_ps": 9.1, "percent_of_heat": 2.1}, {"branch": 1, "at": "q = (1/9, 0, 0)", "equivalent_wavevectors": 6, "frequency_cm-1": 15, "speed_km_per_s": 2.0, "lifetime_ps": 27, "percent_of_heat": 2.0}, {"branch": 2, "at": "q = (1/9, 0, 1/7)", "equivalent_wavevectors": 6, "frequency_cm-1": 26, "speed_km_per_s": 3.1, "lifetime_ps": 12, "percent_of_heat": 1.7}, {"branch": 2, "at": "q = (0, 1/9, 1/7)", "equivalent_wavevectors": 6, "frequency_cm-1": 26, "speed_km_per_s": 3.1, "lifetime_ps": 11, "percent_of_heat": 1.6}, {"branch": 2, "at": "q = (1/9, 1/9, 2/7)", "equivalent_wavevectors": 12, "frequency_cm-1": 49, "speed_km_per_s": 2.9, "lifetime_ps": 6.8, "percent_of_heat": 1.2}], "heat_capacity_weighted_anharmonic_linewidth_percent_of_frequency": 4.1, "cubic_forces_at_classical_thermal_displacements_percent_of_harmonic": 18, "four_phonon_percent_of_heat_carrying_phonons_scattering": 17, "tunnelling_percent_of_conductivity": 14}, "structure": {"cell": {"a": 5.654, "c": 8.046}, "sites": [["K", "2d", "1/3", "2/3", 0.4086], ["Al", "2c", 0, 0, 0.213], ["Sb", "2d", "1/3", "2/3", 0.8443], ["O", "1a", 0, 0, 0], ["O", "6i", 0.1686, 0.8314, 0.7086]], "relaxed_in": "r²SCAN", "starting_structure": "a measured one from the Crystallography Open Database"}, "ground_state": {"method": "r²SCAN", "program": "dft", "energy_above_hull_meV_per_atom": 0, "magnetic_order": "none"}, "notes_on_the_results": {"notes": ["The isotopes' scattering is by Tamura's formula, with each atom's density of modes from our own sum over 25,641 wavevectors, in place of phono3py's widths.", "The four-phonon rates are our own sum of the golden rule. Beside the quartic constants, their amplitude has the cubic ones in second order, which cancel much of the quartic term where stiff bonds swing.", "Resonances, which the three-phonon rates already count, are subtracted from the four-phonon ones, and a rate that then falls below zero is set to zero.", "The conductivity would be 21% higher without four-phonon scattering, and 1% lower in the relaxation-time approximation.", "Our own correction for the longest sound waves, which phono3py's mesh samples poorly, gives 7% of the conductivity.", "The grains' walls are taken to scatter every phonon. The conductivity in grains includes 0.35 W/(m K) of tunnelling, which was calculated again with the walls' scattering added to the modes' widths. The values by axis within one grain include tunnelling.", "Tunnelling isn't calculated again for the mean values without four-phonon scattering and with one isotope of each element, but is held at 0.35 W/(m K).", "By the fitted force constants, the lowest optical mode at Γ is 49 cm⁻¹, moving the atoms mostly perpendicular to c, with 71% of its kinetic energy on Sb and 19% on O (19% on O2); and the lowest mode of the waves that double the cell, at A, is 33 cm⁻¹, moving the atoms mostly perpendicular to c, with 59% of its kinetic energy on Sb, 18% on O (18% on O2) and 17% on K. Under 40 cm⁻¹ the fit can be off by tens of cm⁻¹, and can hide a weak instability. A mode can be low because its atoms are heavy, so these shares needn't show which atom is held most loosely.", "At 300 K its phonons are strongly damped. Heat then also shifts their frequencies, which is left out, and can change the value by a third or more.", "A separate calculation of its harmonic spectrum, by frozen waves, found no imaginary mode at its own wavevectors."]}, "run_times": {"this_property": ["Drawing of randomly displaced supercells: 1 s on 4 vCPUs (AMD EPYC).", "r²SCAN single point, 64 runs: from 7 s (52 atoms, 6 k-points) to 16 s (65 atoms, 2×2×2 k-mesh) on 16 vCPUs, summing to 10 min.", "r²SCAN single point, 28 runs: from 14 s (39 atoms, 6 k-points) to 25 s (39 atoms, 2×2×2 k-mesh) on 4 vCPUs (AMD EPYC), summing to 9.7 min.", "r²SCAN DFPT permittivity and Born charges with their ground state (13 atoms, 48 k-points, further k-points of its own for the field's response): 11 s on 16 vCPUs (AMD EPYC).", "phono3py and our own script, phonon Boltzmann transport with three-phonon scattering and randomly sampled four-phonon processes, after a fit of force constants to given forces (13 atoms, 567 three-phonon q-points): 8.8 min on 16 vCPUs (Intel Xeon).", "Together these used 5.8 vCPU-hours."]}}